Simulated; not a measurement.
{"formula": "Hf2Ni12Si7", "space_group": "P-3", "property": "relaxed structure and formation energy", "method": {"name": "r²SCAN", "program": "dft", "known_error": "On alloys and other crystals with few anions or none in our tests, it missed measured formation enthalpies by 0.05 eV per atom and volumes by 1.5% on average. Its competing phases and elements may have used any of our builds. Put on one zero, their energies agreed within 0.13 meV per atom in nine of ten, but about one magnetic run in fifty ended in another state."}, "notes": ["A learned potential took the relaxation's first steps, and DFT finished it. No distortion of lower symmetry was looked for, except any that an order of spins or orbitals brings, so the crystal may be unstable against one.", "The values with spin–orbit coupling rest on a further run, with no atom moved. All the others leave it out.", "The hull is built from a list of measured and predicted phases of these elements, in the same method. Most of those were relaxed by a learned potential and then loosely by DFT, which in a few left the potential's cell as it was.", "In our tests the cohesive energies of 22 transition metals missed by 0.4 eV per atom on average, and a compound carries its elements' errors in proportion.", "The states at the Fermi level are averaged over about 0.1 eV.", "A label such as Ni1 counts that element's sites, in the structure's order.", "The formation energy is relative to hcp Hf, ferromagnetic fcc Ni and diamond Si.", "Our list of phases has no other structure of this formula, so none was compared."], "values": {"formation_energy_eV_per_atom": -0.627, "energy_above_hull_meV_per_atom": 28, "cohesive_energy_eV_per_atom": 5.45, "band_gap_eV": 0.0, "states_at_fermi_level_per_eV_per_atom": 0.51, "unenhanced_sommerfeld_coefficient_mJ_per_K2_per_mol_of_atoms": 1.21, "density_g_per_cm3": 8.21, "volume_Å3_per_atom": 12.12, "magnetic_order": "none", "formation_energy_with_spin_orbit_eV_per_atom": -0.626, "band_gap_with_spin_orbit_eV": 0.0, "states_at_fermi_level_with_spin_orbit_per_eV_per_atom": 0.51, "dimensions_of_bonding": 3, "is_polar": false, "nearest_neighbours_Å": {"Ni–Si": 2.25, "Hf–Si": 2.79}, "neighbours": {"Hf": "6 Si (3 at 2.79 and 3 at 2.81 Å), 12 Ni at 2.91 to 3.21 Å and 2 Hf at 3.51 Å", "Ni1": "4 Si at 2.25 to 2.32 Å, 5 Ni at 2.56 to 2.61 Å and 3 Hf (1 at 2.91, 1 at 2.93 and 1 at 3.20 Å)", "Ni2": "4 Si at 2.26 to 2.31 Å, 7 Ni at 2.60 to 2.73 Å and 1 Hf at 3.21 Å", "Si1": "6 Ni at 2.26 Å", "Si2": "7 Ni at 2.25 to 2.32 Å and 2 Hf at 2.79 and 2.81 Å"}, "shortest_distances_of_other_pairs_Å": {"Si–Si": 3.45}, "lowest_mixture_of_other_formulas": [{"formula": "HfNi5Si3", "space_group": "P2_1/m", "share_of_atoms": 0.857, "formation_energy_eV_per_atom": -0.676, "structure_is_from": "our own calculations"}, {"formula": "Ni2Si", "space_group": "Pnma", "share_of_atoms": 0.143, "formation_energy_eV_per_atom": -0.529, "structure_is_from": "the Materials Project"}], "energy_above_that_mixture_meV_per_atom": 28}, "structure": {"cell": {"a": 9.149, "c": 3.512}, "sites": [["Hf", "2d", "1/3", "2/3", 0.2533], ["Ni", "6g", 0.0571, 0.4388, 0.7482], ["Ni", "6g", 0.1139, 0.2623, 0.2485], ["Si", "1a", 0, 0, 0], ["Si", "6g", 0.1199, 0.7104, 0.7506]], "relaxed_in": "r²SCAN", "before_relaxation": {"source": "a calculated one from the Alexandria database", "space_group": "P-3", "cell": {"a": 9.247, "c": 3.53}, "sites": [["Hf", "2d", "1/3", "2/3", 0.2524], ["Ni", "6g", 0.0584, 0.4397, 0.7484], ["Ni", "6g", 0.1139, 0.2622, 0.2495], ["Si", "1a", 0, 0, 0], ["Si", "6g", 0.12, 0.7101, 0.7508]]}}, "notes_on_the_results": {"notes": ["The relaxed crystal is itself among the listed phases, one from Alexandria.", "No lower state came from starting with parallel or opposed spins."]}, "run_times": {"relaxation_and_ground_state": ["The learned potential PET-OMat, first guess at the structure, which DFT may not use (21 atoms): 7 s on 4 vCPUs (Intel Xeon).", "r²SCAN single point, 11 runs: from 25 s (21 atoms, 144 k-points, light settings) to 3.8 min (21 atoms, 144 k-points, spin-polarised, light settings) on 4 vCPUs, summing to 22 min.", "r²SCAN relaxation (21 atoms, 176 k-points, 5 steps): 31 s on 4 vCPUs (Intel Xeon 6975P-C).", "r²SCAN single point with band energies (21 atoms, 192 k-points, bands at 189 k-points): 47 s on 16 vCPUs (AMD EPYC).", "r²SCAN single point with density of states (21 atoms, 81 k-points, 648-point k-mesh for the density of states): 55 s on 4 vCPUs (Intel Xeon Platinum 8488C).", "r²SCAN+SOC single point with density of states (21 atoms, 81 k-points, 648-point k-mesh for the density of states): 5 s on one H100 GPU.", "Together these used 1.8 vCPU-hours and 5 s of an H100."]}}